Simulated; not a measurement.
{"property": "capture of carriers at a defect's level", "host": "bixbyite Sc₂O₃", "formula": "Sc2O3", "space_group": "Ia-3", "defect": "a vacancy of Sc", "symbol": "v_Sc", "level": "(-1/-2)", "lies_on": "site 2 of Sc's 2 kinds (6 O at a mean 2.12 Å in the crystal)", "method": "Every value is calculated by DFT, and not measured, in our plane-wave PAW DFT code. Each is under its method's name: the screened hybrid HSE06; DD-r²SCAN, which is r²SCAN with a share of 1/ε∞ = 0.235 of unscreened exact exchange; the middle-range hybrid HISS; or plain r²SCAN, whose gap is too narrow. The cell has 160 sites, on r²SCAN's lattice, with one mean-value k-point and smooth cutoffs centred on 510 eV (HSE06 and HISS) and 540 eV (DD-r²SCAN and r²SCAN). Each charge's start came from a search of many sites, shapes and spins in r²SCAN and HSE06, on an earlier build. HSE06 relaxed those starts. To find two states that a downhill path joins, one charge's structure is then given the other charge and relaxed. Each method relaxed both states at those spins, and followed each along the line through the minima, with closed shells kept unpolarised. Lower electronic states were searched for at both minima's structures, and not at the other points. The points take a looser SCF tolerance than the default, which moved a test's energy by under 0.2 meV. Where the carrier leaves its orbital on the defect, the difference of the two curves is extended as a straight line. Levels have Kumagai and Oba's correction (Phys. Rev. B 89, 195205), and count from that method's own band edges. The ions beyond the cell are added, as a second vibration that a point charge displaces, to the relaxation energies, Huang–Rhys factors, light, barriers and cross-sections. Cross-sections follow Alkauskas, Yan and Van de Walle (Phys. Rev. B 90, 075202), on each method's anharmonic curves. All take HSE06's electron–phonon coupling with the bands within 26 meV of the edge, uncorrected for the cell's charge, and a point charge's Sommerfeld factor at HSE06's harmonic mean mass. That analysis is by our own code. There is no spin–orbit coupling, dispersion term, vibrational entropy or narrowing of the gap by vibrations.", "lab_check": {"result": "This kind missed most of the marks that were set before it was compared with measurements. Only its levels passed. The figures are HSE06's, mostly for Si, Ge and GaN, and no gate oxide or silicon nitride was checked.", "levels": "Passed in HSE06 and DD-r²SCAN, and missed in the other two. 55 of 57 were found, and missed by 0.13 eV on average (10% of the gap), and by up to 0.67. DD-r²SCAN's missed by 0.13, HISS's by 0.18 and r²SCAN's by 0.28. Differences within a host missed by 0.14 eV, which is 90% of their mean size, though those over 0.2 eV had the right sign in 93% of pairs. The only three in oxides (Ga₂O₃ and ZnO) were all about 0.4 eV too shallow (34 to 71% of their depth). HSE06's gaps of GaN and AlN are 8% too narrow, and the other hybrids' 5 to 16% too wide. Oxides' gaps may be further off.", "relaxation_energies": "Missed. 20 were too large by 0.17 eV on average (53% of the measured mean), as an offset and not a factor, and the other hybrids' were larger still. In GaN about 0.07 eV of that comes from how the measured ones are defined. Changes within a host were good to 28%, and those over 0.1 eV had the right sign in 96% of pairs. Ten phonon energies were 37% too low, largely as they leave out the ions beyond the cell.", "light": "Missed. All 16 energies were too low, by 0.45 eV on average (17%; DD-r²SCAN's missed by 12% and HISS's by 11%) and by up to 1.3 in ZnO, though changes over 0.2 eV within a host all had the right sign. Ten widths in GaN were within 11% on average, but their order was unreliable.", "cross_sections": "Missed badly. 30 of 44 got a value. The 16 that release under three times their relaxation energy were off by a median factor of 10, and by up to 10⁵. The other 14 were off by a median factor of about 6,000, and by up to 10¹⁰ or more, nearly all too low, as were all 7 at attractive centres.", "barriers": "Missed. The cross-sections' own had a value for only 11, which missed by 0.02 eV on average, or as much as their size. Of the 16 classical barriers on the curves, 8 were under 0.1 eV, and the rest were 0.12 to 2.3 eV. So a high barrier or a small cross-section here doesn't show that the real capture is slow."}, "known_error": "A random sample, of 69 levels of 25 defects, was repeated in HSE06 in a cell about twice as large, at one k-point. In gaps over 2 eV the levels moved by 0.3% of the gap on average, the relaxation energies by 1.5% of their mean and the barriers by 5% of theirs. In narrower gaps those were 1.3%, 7% and 27%, the last mostly in a few cases. Cross-sections typically moved under twofold, but at worst by over 10⁵ (in Ge). By the later, fuller set of those repeats, about one in nine distances between the minima, and one in seven Huang–Rhys factors, moved by 10% or more. Searching 26 crossings in all coordinates changed their barriers by about 20% of their mean, and lowered 5 by over 0.1 eV. In a small cell, VASP's HSE06 repeated 172 sums of the two relaxation energies to 0.3% of their mean in the wider gaps, and to 0.5% in the narrower. In one more it ended in another electronic state, and was 55% higher. A barrier that rests on an extended curve is rough. Searching 61 defects again, with three times the random moves, found a lower state at 7 of their 183 stable charges (4%).", "definitions": "Q is the mass-weighted distance along the straight line from the higher charge's minimum (x = 0) to the lower's (x = 1). A charge's relaxation energy is its energy at the other's structure above its own minimum. Its phonon energy is from the cell's curvature along Q about that minimum, and its Huang–Rhys factor counts the phonons in its relaxation. A barrier on the curves is the least classical energy at which the two states meet, with the carrier at its band's edge. Tunnelling or a crossing off the line can make a real activation energy far lower, and a repulsive centre's field adds to it. Marcus's is (released − λ)²/4λ, for the mean relaxation energy λ, where the two are within twofold. A capture is inverted if it releases more than the final charge's relaxation energy. Light's energies are vertical ones, between the level and that band's edge. They're given where they lie in the gap and both charges keep the carrier on the defect, and don't show that it glows. A width is at half height, for a Gaussian. It takes one vibration along the line for all those in the cell, and so is narrower than they would give wherever soft and stiff ones both take part. A cross-section is for direct capture by many phonons alone, into one final structure, and is the coefficient over √(3kT/m), with the density-of-states mass. It leaves out capture through excited or hydrogen-like states, other vibrations, Auger capture and light, so a real one can be far larger. The carrier is taken to be in its band, though many oxides trap holes by themselves. A host's atom between the sites, with an empty site beside it, has sometimes just swung aside by about 1 Å, with its bonds whole. A small v is a vacancy.", "notes_with_values_in_HSE06_unless_they_name_another_method": ["Some of these results are doubtful; see the notes after them."], "band_gap_eV": {"HSE06": 5.71, "DD-r²SCAN": 6.71, "HISS": 6.65, "r²SCAN": 4.44}, "level_above_valence_band_eV": {"HSE06": 2.02, "DD-r²SCAN": 2.26, "HISS": 2.52, "r²SCAN": 1.03}, "distance_between_the_minima_u½Å": {"HSE06": 5.25, "DD-r²SCAN": 5.23, "HISS": 5.32, "r²SCAN": 5.02}, "longest_move_of_an_atom_Å": {"HSE06": 0.8, "DD-r²SCAN": 0.81, "HISS": 0.83, "r²SCAN": 0.78}, "part_of_each_relaxation_energy_from_ions_beyond_the_cell_eV": 0.29, "states": [{"charge": -1, "net_spin_μB": 0, "structure_in_HSE06": "A 6-fold site of Sc is empty. Of the host's other atoms, these have drawn together: O–O from 2.84 to 1.46 Å. Of the host's other atoms, these have drawn apart: Sc–O from 2.16 to 3.00 Å and Sc–O from 2.16 to 3.00 Å.", "relaxation_is_a_rough_one_from_an_extended_curve_in": "r²SCAN", "relaxation_energy_eV": {"HSE06": 2.57, "DD-r²SCAN": 2.79, "HISS": 3.46, "r²SCAN": 1.22}, "phonon_energy_meV": {"HSE06": 112, "DD-r²SCAN": 111, "HISS": 119, "r²SCAN": 101}, "Huang_Rhys_factor": {"HSE06": 24.0, "DD-r²SCAN": 26.0, "HISS": 30.0, "r²SCAN": 13.0}}, {"charge": -2, "net_spin_μB": 1, "structure_in_HSE06": "A 6-fold site of Sc is empty.", "relaxation_energy_eV": {"HSE06": 3.95, "DD-r²SCAN": 4.34, "HISS": 4.43, "r²SCAN": 3.74}, "phonon_energy_meV": {"HSE06": 44, "DD-r²SCAN": 46, "HISS": 47, "r²SCAN": 41}, "Huang_Rhys_factor": {"HSE06": 86.0, "DD-r²SCAN": 91.0, "HISS": 91.0, "r²SCAN": 88.0}}], "electron_capture": {"reaction": "v_Sc(-1) + e⁻ → v_Sc(-2)", "centre": "repulsive", "energy_released_eV": {"HSE06": 3.69, "DD-r²SCAN": 4.45, "HISS": 4.14, "r²SCAN": 3.41}, "barrier_rests_on_an_extended_curve_in": "HSE06, DD-r²SCAN, HISS and r²SCAN", "barrier_on_the_curves_eV": {"HSE06": 0.04, "DD-r²SCAN": 0.0, "HISS": 0.05, "r²SCAN": 0.03}, "Marcus's_barrier_eV": {"HSE06": 0.01, "DD-r²SCAN": 0.06, "HISS": 0.0}, "emitted_light_eV": {"DD-r²SCAN": 0.11}, "doubts_on_the_cross_section": "In HSE06, HISS and r²SCAN the curves cross close to the minimum at which the coupling was taken, where a coupling that is linear in the move vanishes, so the cross-section may be off tenfold or more, mostly by being too small. The coupling was taken at a minimum beyond the stretch over which the curves follow one orbital, so it may be another orbital's.", "direct_multiphonon_cross_section_at_300_K_cm²": {"HSE06": 5.7e-20, "HISS": 4.8e-20, "r²SCAN": 6.3e-20}, "its_range_among_the_hybrids_in_decades": 0.1, "in_HSE06": {"coupling_eV_per_u½Å": 0.015, "coupling_taken_at": "v_Sc(-1)", "Sommerfeld_factor_at_300_K": 0.008, "coefficient_at_300_K_cm³_per_s": 6.5e-13, "cross_section_cm²": {"150 K": 1.4e-20, "450 K": 1.1e-19}, "its_activation_energy_near_300_K_eV": 0.05}}, "hole_capture": {"reaction": "v_Sc(-2) + h⁺ → v_Sc(-1)", "centre": "attractive", "energy_released_eV": {"HSE06": 2.02, "DD-r²SCAN": 2.26, "HISS": 2.52, "r²SCAN": 1.03}, "barrier_rests_on_an_extended_curve_in": "r²SCAN", "barrier_on_the_curves_eV": {"r²SCAN": 0.03}, "Marcus's_barrier_eV": {"HSE06": 0.12, "DD-r²SCAN": 0.12, "HISS": 0.13}, "absorbed_light_that_frees_the_carrier_eV": {"DD-r²SCAN": 6.6}, "doubts_on_the_cross_section": "The coupling was taken at a minimum beyond the stretch over which the curves follow one orbital, so it may be another orbital's. An attractive centre often captures much faster through its hydrogen-like states. A value over 6.2e-15 cm² passes what s-wave scattering allows at 300 K, so it only shows that the capture is very fast.", "direct_multiphonon_cross_section_at_300_K_cm²": {"HSE06": 3.2e-16, "DD-r²SCAN": 2e-15, "HISS": 8e-21, "r²SCAN": 5.4e-13}, "its_range_among_the_hybrids_in_decades": 5.4, "in_HSE06": {"coupling_eV_per_u½Å": 0.014, "coupling_taken_at": "v_Sc(-1)", "Sommerfeld_factor_at_300_K": 26.0, "coefficient_at_300_K_cm³_per_s": 1.4e-09, "cross_section_cm²": {"150 K": 4.1e-19, "450 K": 2.9e-15}, "its_activation_energy_near_300_K_eV": 0.17}}, "agreement_between_methods": {"the_level_lies": {"in the gap's lower half": "HSE06, DD-r²SCAN, HISS and r²SCAN"}, "the_lower_barrier_on_the_curves_is": {"the electron's": "HSE06, DD-r²SCAN and HISS", "neither, within 0.05 eV or both too high": "r²SCAN"}, "the_electron's_capture_is": {"not inverted": "HSE06, HISS and r²SCAN", "inverted": "DD-r²SCAN"}, "the_hole's_capture_is": {"not inverted": "HSE06, DD-r²SCAN, HISS and r²SCAN"}, "range_of_λ_among_the_hybrids_as_percent_of_its_mean": 19}, "atoms_in_HSE06": {"orbital_that_takes_the_carrier": "By Löwdin's projections at x = 0.43 and one k-point, which can make like atoms differ, it has 43% on O2 (mostly p) and 35% on O1 (mostly p), and 2% on the half of the atoms that is furthest from the defect.", "bonds_and_near_distances_that_change_most_Å_from_-1_to_-2": ["O2–O1 1.461 → 3.006", "Sc2–O1 2.997 → 2.069", "Sc1–O2 2.996 → 2.181", "O4–O1 4.082 → 4.539", "O3–O2 4.083 → 4.505", "O4–O2 3.309 → 2.899", "Sc5–O1 2.246 → 1.998", "Sc3–O1 2.211 → 2.001", "O8–Sc2 2.003 → 2.164"], "shortest_distances_between_a_vacancy's_neighbours_Å": ["O–O 1.46 → 3.01 (2.84 in the perfect crystal)", "O–O 3.02 → 3.03 (2.74 in the perfect crystal)", "O–O 3.02 → 3.04 (2.74 in the perfect crystal)", "O–O 3.05 → 3.03 (2.73 in the perfect crystal)", "O–O 3.05 → 3.05 (2.73 in the perfect crystal)", "O–O 3.31 → 2.90 (2.73 in the perfect crystal)"], "columns": "atom | place at x = 0, in Å from the defect's middle | move to x = 1, in Å | moments at x = 0 and 1, in μB | Bader charges likewise", "nearest_atoms": ["O1 | -0.55 1.82 -0.48 | -0.57 -0.19 -0.53 | 0.00 0.03 | -0.77 -1.34", "O2 | 0.55 1.82 0.48 | 0.58 -0.23 0.50 | 0.00 0.79 | -0.77 -0.85", "O3 | -1.27 -1.23 -1.52 | 0.00 -0.04 -0.01 | 0.00 0.00 | -1.38 -1.38", "O4 | 1.27 -1.23 1.52 | 0.01 -0.02 0.02 | 0.00 0.02 | -1.38 -1.37", "O5 | 1.76 -0.90 -1.44 | -0.01 0.02 0.00 | 0.00 0.00 | -1.36 -1.36", "O6 | -1.76 -0.90 1.44 | 0.03 0.02 0.00 | 0.00 0.00 | -1.36 -1.36", "Sc1 | 2.46 0.22 2.13 | -0.03 0.04 -0.02 | 0.00 0.00 | 2.11 2.13", "Sc2 | -2.47 0.22 -2.13 | 0.10 0.13 0.08 | 0.00 0.00 | 2.11 2.13", "Sc3 | -2.43 2.85 0.08 | 0.00 -0.06 -0.10 | 0.00 0.00 | 2.14 2.14", "Sc4 | 2.43 2.85 -0.08 | 0.08 0.02 0.02 | 0.00 0.01 | 2.14 2.14", "Sc5 | -0.28 2.87 -2.45 | -0.08 -0.07 0.01 | 0.00 0.00 | 2.14 2.12", "Sc6 | 0.28 2.87 2.45 | 0.03 -0.01 0.07 | 0.00 0.01 | 2.14 2.14", "O7 | 3.61 1.86 1.36 | 0.10 0.03 0.01 | 0.00 0.05 | -1.45 -1.42", "O8 | -3.41 -0.72 -3.63 | 0.01 0.01 0.01 | 0.00 0.00 | -1.42 -1.43"]}, "curves_in_HSE06": {"columns": "x | Q in u½Å | the cell's energy in eV above its own minimum, of v_Sc(-1) | of v_Sc(-2). Brackets mark a point that the curve leaves out, as one charge's electrons are changing their state there or before it, and a dash one that wasn't obtained.", "points": ["-0.21 | -1.11 | 2.668 | –", "-0.17 | -0.89 | 1.449 | –", "-0.12 | -0.63 | 0.618 | (4.709)", "-0.09 | -0.49 | 0.338 | (4.390)", "0.00 | 0.00 | 0.000 | (3.661)", "0.14 | 0.75 | 0.409 | 2.485", "0.29 | 1.50 | 1.128 | 1.526", "0.43 | 2.25 | 1.768 | 0.968", "0.57 | 3.00 | 2.170 | 0.613", "0.71 | 3.75 | 2.288 | 0.333", "0.86 | 4.50 | 2.275 | 0.104", "1.00 | 5.25 | 2.285 | 0.000", "1.18 | 6.17 | 2.549 | 0.244", "1.27 | 6.65 | (2.907) | 0.637", "1.37 | 7.21 | (3.655) | 1.449", "1.47 | 7.73 | (4.795) | 2.658"]}, "host_crystal": {"primitive_cell_Å": ["4.9169 4.9169 4.9169", "4.9169 -4.9169 -4.9169", "-4.9169 4.9169 -4.9169"], "supercell_matrix": [[1, 2, 1], [-2, -1, -1], [-1, 0, 1]], "nearest_image_Å": 13.9, "means_over_directions_in_r²SCAN": {"optical_permittivity": 4.26, "static_permittivity": 15.6, "mean_longitudinal_optical_phonon_meV": 87}, "masses_of_one_band_and_valley_in_HSE06": {"electron": {"density_of_states": 1.1, "harmonic_mean": 1.1}, "hole": {"density_of_states": 6.8, "harmonic_mean": 1.6}}}, "notes_on_the_results": {"notes_with_values_in_HSE06_unless_they_name_another_method": ["v_Sc(-1) is never the lowest charge (a negative U), by at least 0.23 eV: 0 and -3 are equal at 1.78 eV from the valence band's edge, though their lowest states and its own aren't all on one kind of site.", "At the other charge's structure v_Sc(-1) has a lower electronic state than the one whose values are given: by 1.01 eV in HSE06 (net spin 2 μB), 1.39 eV in DD-r²SCAN (net spin 2 μB) and 1.67 eV in HISS (net spin 2 μB).", "This v_Sc(-2) lies 0.17 eV above the lowest that was found at that charge, which lies on site 1 of Sc's 2 kinds (6 O at a mean 2.12 Å in the crystal). The level between the two charges' lowest states, which needs a change of site, is at 1.85 eV from the valence band's edge.", "v_Sc(-2) is never the lowest charge (a negative U), by at least 0.30 eV: 0 and -3 are equal at 1.78 eV from the valence band's edge, though their lowest states and its own aren't all on one kind of site.", "In HSE06, DD-r²SCAN, HISS and r²SCAN the carrier changes its orbital on the defect between the minima. The curves keep to one orbital, so barriers beyond that change are less sure.", "In HSE06, DD-r²SCAN and HISS an atom moves by over 0.6 Å, so one straight vibration describes the change only roughly.", "In r²SCAN a curve has a hump between the minima, so the straight line is a poor path, and its barriers, phonon energies and cross-sections may be far off."]}, "run_times": ["HSE06 relaxation and search for lower electronic states in our DFT code, 4 runs (159 atoms): 25 to 107 s each on one H100.", "HSE06 in our DFT code: both charges' relaxations, the points of both curves, and the searches for lower electronic states (159 atoms): 254 s on one H100.", "HSE06 relaxation of the perfect supercell, and band edges in the primitive cell, in our DFT code (160 atoms): 14 s on one H100.", "HSE06 electron–phonon couplings with the band edges in our DFT code (159 atoms): 84 s on one H100.", "DD-r²SCAN in our DFT code: both charges' relaxations, the points of both curves, and the searches for lower electronic states (159 atoms): 362 s on one H100.", "DD-r²SCAN relaxation of the perfect supercell, and band edges in the primitive cell, in our DFT code (160 atoms): 17 s on one H100.", "HISS in our DFT code: both charges' relaxations, the points of both curves, and the searches for lower electronic states (159 atoms): 349 s on one H100.", "HISS relaxation of the perfect supercell, and band edges in the primitive cell, in our DFT code (160 atoms): 27 s on one H100.", "r²SCAN in our DFT code: both charges' relaxations, the points of both curves, and the searches for lower electronic states (159 atoms): 926 s on 32 vCPUs (AMD EPYC).", "r²SCAN relaxation of the perfect supercell, and band edges in the primitive cell, in our DFT code (160 atoms): 42 s on 32 vCPUs (AMD EPYC)."]}